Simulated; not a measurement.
{"formula": "Pu(PO4)F", "space_group": "Pnma", "property": "refractive index and optical absorption", "method": {"name": "r²SCAN by independent particles, moved to HSE06's gap, without excitons, local fields, phonons or spin–orbit coupling", "program": "dft", "known_error": "We have no test on magnets, and in our tests on 54 other crystals with direct gaps over 1.2 eV, it missed the refractive index measured below the gap by 3% on average."}, "notes": ["Spin–orbit coupling, which is left out, splits a partly filled f shell, and may change the gap and this spectrum markedly.", "The onsets share the error of HSE06's gap. We have no test on such magnets, and in our tests on four magnetic dioxides of actinides HSE06 missed the measured gap by 0.3 eV on average.", "Coordinates of k are in the reciprocal axes of the conventional cell.", "The remaining notes are on the crystal's structure and ground state.", "A partly filled 5f shell has several states in r²SCAN, and a calculation can end in one that is up to 0.1 eV per atom above the lowest, with another gap and another ranking of the magnetic orders.", "r²SCAN puts the filled 5f levels of plutonium too high and the empty ones too low, so the real gap may be much wider than r²SCAN's, as it was by 1.5 to 2 eV in our tests of three dioxides.", "r²SCAN can choose the wrong magnetic order, or give one to a crystal that really has none."], "caution": "Some of these results are doubtful; see the notes after them.", "values": {"refractive_index_at_long_wavelengths": 1.85, "electronic_permittivity": 3.42, "refractive_index_at_589_nm": 1.91, "refractive_index_at_589_nm_by_polarisation": {"along a": 1.87, "along b": 1.88, "along c": 1.99}, "birefringence_at_long_wavelengths": 0.098, "birefringence_at_589_nm": 0.123, "abbe_number": 14, "onset_of_direct_absorption_at_1_per_μm_eV": 3.08, "onset_above_band_gap_eV": 0.16, "onset_of_direct_absorption_at_10_per_μm_eV": 3.36, "direct_absorption_at_589_nm_per_μm": 0, "efficiency_of_an_ideal_solar_cell_0.5_μm_thick_by_direct_absorption_percent": 3.7}, "structure": {"cell": {"a": 8.627, "b": 6.979, "c": 6.274}, "sites": [["Pu", "4c", 0.0496, 0.25, 0.1503], ["P", "4c", 0.3921, 0.25, 0.8147], ["O", "4c", 0.0014, 0.25, 0.4939], ["O", "4c", 0.2241, 0.25, 0.8813], ["O", "8d", 0.0699, 0.5773, 0.1669], ["F", "4c", 0.2855, 0.25, 0.3089]], "relaxed_in": "r²SCAN", "starting_structure": "a guess, made by putting other elements into another crystal's structure, and relaxing or resizing it with learned potentials"}, "ground_state": {"method": "r²SCAN", "program": "dft", "energy_above_hull_meV_per_atom": 0, "magnetic_order": "ferromagnetic", "kind_of_order_is_decided_in_this_method": false}, "notes_on_the_results": {"notes": ["Every transition is moved up by 1.62 eV, which makes the least direct gap 2.93 eV, as in HSE06. That is also its band gap.", "The transition across r²SCAN's least direct gap, at a point near k = (0, 0, 0.3), is forbidden or nearly so: its Kane energy 2|p|²/m is under 0.01 eV. No transition at that point up to 3.0 eV higher has a mean Kane energy of 1 eV.", "Some polarisation reaches 1 per μm at 3.04 eV, and at 3.13 eV all of them do, a spread of 0.09 eV. By axis, it is first reached at 3.13 eV along a, 3.04 eV along b and 3.10 eV along c.", "Up to 10 eV, the mean ε₂, smoothed by 0.1 eV, has 5 peaks, of which the lowest in energy and the most prominent are 1.8 at 3.5 eV, 1.8 at 5.3 eV, 1.8 at 6.3 eV and 1.7 at 8.5 eV.", "Sunlight (AM1.5G) offers 2.3 mA/cm² above the band gap of 2.93 eV, of which a film 500 nm thick on a mirror, with no reflection at its front, absorbs 1.6. With only the radiative loss of a perfect absorber with that gap, a film's efficiency would be 3.7%. That is as uncertain as the absorption near the edge.", "The shift exceeds the gap that it corrects, so the strength of the absorption near the edge is uncertain. Where that absorption is strong, the index is uncertain too, even at long wavelengths. In a magnet one shift for all transitions is crude, and those within an ion's own shell, which colour many such crystals, are missing. Local fields, which are strong in a molecule or a molecular ion, would lower the index most along its bonds, and can halve the birefringence. With Pu, spin–orbit coupling could lower the edge by anything from almost nothing to about 1.2 eV, and no value from this spectrum is corrected for that. If p, d or f levels of Pu form a band edge, spin–orbit coupling mixes them, which can brighten a weak or forbidden transition, though not one that parity forbids, and can shrink the spread between polarisations. r²SCAN misplaces the f levels of Pu, so the transitions from or to them are unreliable.", "The remaining notes are on the crystal's structure and ground state.", "The ground state's moments on plutonium are the spins alone, without the orbital moments that spin–orbit coupling brings. The real moments on plutonium, and their order, may be quite different, or they may vanish.", "The magnetic order is undecided, since the lowest states are too close to rank with confidence."]}, "run_times": {"this_property": ["HSE06 single point with band energies, 2 runs (28 atoms, 24 k-points, bands at 6 k-points, spin-polarised): 7.8 to 8.8 min each on 16 vCPUs (Intel Xeon).", "PBEsol+U single point, 2 runs (28 atoms, 8 k-points, spin-polarised): 37 to 74 s each on 4 vCPUs (Intel Xeon).", "PBEsol+U search for the lowest filling of the orbitals (28 atoms, 8 k-points, spin-polarised, light settings): 2.8 min on 4 vCPUs (Intel Xeon).", "r²SCAN single point with independent-particle optics, 2 runs (28 atoms, 128 k-points, spin-polarised): 1.9 min (1 k-point for the optics, 84 empty bands) and 14 min (130 empty bands, k·p interpolation between the k-points) on 16 vCPUs (Intel Xeon).", "Together these used 8.9 vCPU-hours."]}}